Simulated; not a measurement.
{"material": "amorphous Hf₅₄Si₂₅Al₂₁ oxynitride with 30% N", "family": "amorphous high-κ oxides", "design": {"base": "Hf", "second": "Al", "second_percent": 21, "third": "Si", "third_percent": 25, "fourth": null, "fourth_percent": 0, "nitrogen": 30}, "nominal_atomic_percent": {"Al": 7.93, "Hf": 20.39, "N": 18.67, "O": 43.56, "Si": 9.44}, "method": "One cell of this glass, which learned potentials quenched from the melt and DFT then relaxed. One cell's values scatter about the glass's. Springs kept the hot anions from pairing. So fast a quench leaves more disorder than a real glass has, and the composition may really crystallise or unmix. VASP then calculated the cells in r²SCAN+rVV10 at one k-point, without spin. A learned potential proposes how the ions follow a strain or a field, and directions in which it slides are pinned. That can leave one cell's modulus a fifth too high. The moduli are Voigt's averages, an upper bound. Neighbours are counted within 1.32 times the cation's usual distance to its three nearest anions, and their means are over the cations. The mean bond length averages each kind of bond's median. The formation energy is from the elements' crystals and molecules, with no correction. The electrons' responses are plain r²SCAN's. The spectrum is of independent electrons on a finer mesh, with the empty bands raised by HSE06's shift. Tauc's line is fitted where α is 30,000 to 200,000 per cm, and no gap is given where it ends well below the cells' lowest transitions. The index is at 633 nm, from ε∞ in a finite field, with that spectrum's dispersion.", "check_against_measurements": {"summary": "Against measurements on dense films and bulk glasses of oxides and oxynitrides, this method's mean error, and its root-mean-square error in a change, were: density 1% low and 5% (45 cases); Young's modulus 18% low and 21% (29 cases); index 1% high and 3% (34 cases); dielectric constant κ 3% low and 37% (76 cases); Tauc gap 13% low and 23% (31 cases, and 1 with no value). Over amorphous materials of all sorts, they were 1% high and 2% for 50 bond lengths, and 1% high and 13% for 53 coordination numbers. No formation energy or thermal conductivity was compared.", "properties": {"density": {"bar": "met", "least_change_taken_as_resolved": "12%"}, "Young's modulus": {"bar": "missed, with an error in a change of 21% (23% among films), against a bar of 11% and 64% for predicting no change", "least_change_taken_as_resolved": "26%"}, "refractive index": {"bar": "missed, with an error in a change of 4.1% among films, against a bar of 3.5% and 19% for predicting no change", "least_change_taken_as_resolved": "7%"}, "dielectric constant κ": {"bar": "missed, with an error in a change of 37% (45% among films), against a bar of 15% and 90% for predicting no change", "least_change_taken_as_resolved": "57%"}, "Tauc gap": {"bar": "missed, with an error in a change of 23%, against a bar of 9% and 39% for predicting no change", "least_change_taken_as_resolved": "26%"}, "mean bond length": {"bar": "missed, with an error in a change of 2.7% among films, against a bar of 2% and 22% for predicting no change", "least_change_taken_as_resolved": "4%"}, "mean coordination number": {"bar": "missed, with an error in a change of 13% (15% among films), against a bar of 10% and 69% for predicting no change", "least_change_taken_as_resolved": "17%"}}}, "atoms_in_the_cell": {"Al": 8, "Hf": 20, "N": 18, "O": 43, "Si": 9}, "density_g_per_cm3": 7.079, "youngs_modulus_gpa": 146.061, "mean_coordination": 5.351, "mean_bond_length_angstrom": 1.993, "formation_energy_ev_per_atom": -2.831, "bulk_modulus_gpa": 137.708, "shear_modulus_gpa": 55.191, "failures": [], "structure_from_the_learned_potential": {"cubic_cell_side_angstrom": 10.555, "positions_angstrom": {"Al": [[10.243, 10.553, 9.769], [8.128, 5.881, 7.959], [3.823, 10.301, 2.498], [3.626, 5.362, 2.443], [3.212, 2.395, 3.828], [6.962, 5.755, 0.16], [1.795, 1.441, 1.133], [6.471, 5.847, 3.278]], "Hf": [[2.381, 9.246, 7.332], [1.437, 7.98, 2.518], [7.495, 9.255, 0.487], [7.901, 2.124, 10.445], [4.799, 8.24, 4.53], [0.287, 0.596, 5.607], [5.433, 0.654, 8.974], [0.793, 4.958, 3.782], [10.353, 7.586, 9.281], [0.649, 3.166, 9.623], [5.214, 7.448, 9.015], [5.307, 0.664, 5.602], [8.42, 2.384, 4.128], [8.195, 1.633, 7.225], [2.864, 2.426, 6.701], [2.075, 5.707, 7.762], [5.294, 3.658, 8.532], [10.447, 7.526, 5.678], [7.856, 8.958, 7.579], [8.828, 4.277, 1.724]], "N": [[6.901, 2.118, 5.446], [6.65, 7.089, 7.478], [4.439, 1.479, 7.393], [9.102, 0.376, 3.855], [6.878, 2.349, 8.644], [6.377, 9.599, 4.63], [0.47, 6.914, 3.848], [6.067, 4.574, 6.62], [9.72, 2.446, 5.862], [1.206, 9.167, 9.515], [8.932, 9.104, 9.423], [2.299, 6.273, 1.679], [4.885, 6.736, 2.757], [6.216, 7.479, 0.373], [0.644, 5.197, 5.959], [4.556, 2.296, 10.021], [4.31, 2.866, 5.197], [1.056, 5.458, 9.542]], "O": [[3.671, 8.082, 0.292], [2.669, 4.196, 3.473], [3.377, 4.153, 7.77], [8.989, 4.395, 7.483], [0.234, 4.802, 1.667], [4.497, 4.268, 1.421], [7.202, 3.986, 0.351], [5.212, 9.385, 1.912], [0.514, 1.557, 2.318], [9.35, 1.423, 8.977], [6.651, 6.703, 4.799], [8.419, 6.147, 9.684], [6.76, 0.117, 7.206], [2.679, 10.329, 1.052], [4.398, 6.701, 5.79], [3.118, 8.818, 3.332], [0.928, 3.293, 7.638], [7.631, 5.866, 1.964], [3.386, 7.207, 8.217], [7.962, 8.971, 2.432], [1.675, 0.616, 7.147], [5.603, 5.452, 9.427], [0.311, 9.555, 2.347], [8.783, 8.486, 5.074], [1.094, 7.543, 7.432], [1.001, 1.216, 10.132], [6.691, 0.501, 0.198], [6.287, 9.2, 9.038], [1.802, 1.927, 4.895], [9.255, 0.302, 0.826], [9.57, 3.385, 0.022], [1.041, 9.216, 5.588], [9.431, 4.152, 3.721], [0.149, 7.247, 0.727], [3.993, 9.406, 6.11], [8.158, 2.423, 2.122], [3.377, 1.913, 2.02], [9.298, 10.43, 6.832], [6.427, 4.171, 3.874], [2.181, 3.202, 0.426], [3.681, 9.886, 9.033], [4.075, 0.675, 3.938], [9.231, 7.214, 7.419]], "Si": [[9.981, 0.328, 2.333], [3.826, 2.993, 0.75], [1.048, 5.85, 0.678], [2.722, 9.351, 10.255], [10.275, 3.897, 6.609], [7.967, 9.454, 4.001], [5.911, 6.203, 6.197], [5.864, 3.519, 5.289], [4.948, 7.843, 1.423]]}}, "structure_relaxed_by_dft": {"cubic_cell_side_angstrom": 10.531, "positions_angstrom": {"Al": [[10.227, 10.511, 9.727], [8.064, 5.84, 7.916], [3.825, 10.277, 2.493], [3.623, 5.35, 2.434], [3.221, 2.392, 3.827], [6.959, 5.755, 0.159], [1.786, 1.444, 1.148], [6.466, 5.858, 3.276]], "Hf": [[2.363, 9.205, 7.323], [1.432, 7.96, 2.49], [7.463, 9.25, 0.482], [7.894, 2.124, 10.44], [4.782, 8.221, 4.537], [0.308, 0.587, 5.588], [5.425, 0.635, 8.949], [0.804, 4.931, 3.785], [10.283, 7.53, 9.25], [0.613, 3.114, 9.582], [5.184, 7.453, 9.002], [5.302, 0.679, 5.594], [8.407, 2.385, 4.111], [8.183, 1.646, 7.213], [2.854, 2.425, 6.699], [2.067, 5.685, 7.736], [5.289, 3.652, 8.543], [10.419, 7.495, 5.664], [7.83, 8.943, 7.525], [8.811, 4.288, 1.729]], "N": [[6.902, 2.12, 5.447], [6.602, 7.098, 7.453], [4.423, 1.46, 7.374], [9.073, 0.361, 3.846], [6.869, 2.331, 8.64], [6.363, 9.578, 4.624], [0.508, 6.885, 3.848], [6.104, 4.57, 6.625], [9.71, 2.433, 5.835], [1.19, 9.139, 9.483], [8.91, 9.097, 9.373], [2.312, 6.266, 1.658], [4.874, 6.729, 2.758], [6.2, 7.455, 0.376], [0.633, 5.188, 5.949], [4.535, 2.291, 9.985], [4.321, 2.867, 5.189], [1.054, 5.41, 9.515]], "O": [[3.673, 8.074, 0.274], [2.69, 4.188, 3.475], [3.387, 4.147, 7.75], [8.969, 4.348, 7.488], [0.244, 4.795, 1.685], [4.485, 4.271, 1.393], [7.182, 3.99, 0.36], [5.216, 9.379, 1.889], [0.496, 1.557, 2.331], [9.375, 1.465, 8.955], [6.61, 6.719, 4.797], [8.403, 6.143, 9.641], [6.74, 0.128, 7.199], [2.68, 10.311, 1.052], [4.346, 6.642, 5.764], [3.12, 8.789, 3.31], [0.94, 3.276, 7.61], [7.62, 5.88, 1.963], [3.354, 7.197, 8.198], [7.947, 8.943, 2.42], [1.665, 0.612, 7.135], [5.61, 5.455, 9.388], [0.308, 9.536, 2.315], [8.755, 8.459, 5.076], [1.064, 7.512, 7.424], [0.997, 1.19, 10.131], [6.66, 0.515, 0.207], [6.272, 9.178, 9.029], [1.802, 1.933, 4.884], [9.212, 0.308, 0.812], [9.545, 3.396, 0.045], [1.043, 9.185, 5.575], [9.417, 4.145, 3.717], [0.144, 7.215, 0.716], [3.994, 9.366, 6.114], [8.141, 2.418, 2.113], [3.377, 1.915, 2.022], [9.277, 10.415, 6.812], [6.433, 4.184, 3.872], [2.16, 3.185, 0.416], [3.665, 9.862, 9.008], [4.062, 0.666, 3.94], [9.18, 7.165, 7.38]], "Si": [[9.936, 0.324, 2.324], [3.812, 2.987, 0.738], [1.059, 5.818, 0.668], [2.7, 9.334, 10.228], [10.257, 3.879, 6.589], [7.947, 9.433, 3.992], [5.875, 6.191, 6.191], [5.872, 3.517, 5.285], [4.938, 7.828, 1.422]]}}, "run_times": ["melt and quench on the learned potential PET-MAD-S 1.6, 6 runs (98 to 103 atoms): 5,179 to 8,609 s each on 4 vCPUs (AMD EPYC).", "r²SCAN+rVV10 relaxation in VASP, 6 runs (98 to 103 atoms): 268 to 885 s each on 16 vCPUs (AMD EPYC, Intel Xeon).", "r²SCAN response to a field in VASP, 4 runs (98 to 103 atoms): 698 to 1,899 s each on 16 vCPUs (AMD EPYC, Intel Xeon).", "r²SCAN+rVV10 force constants in VASP, 4 runs (98 to 103 atoms): 442 to 910 s each on 16 vCPUs (Intel Xeon).", "r²SCAN+rVV10 elastic constants in VASP, 6 runs (98 to 103 atoms): 672 to 1,447 s each on 16 vCPUs (AMD EPYC, Intel Xeon).", "HSE06 levels in VASP, 4 runs (98 to 103 atoms): 127 to 196 s each on 16 vCPUs (AMD EPYC, Intel Xeon).", "r²SCAN optical spectrum in VASP, 4 runs (98 to 103 atoms): 442 to 568 s each on 16 vCPUs (AMD EPYC, Intel Xeon)."]}